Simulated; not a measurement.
{"formula": "Ca2MnSbO6", "space_group": "P-1", "property": "relaxed structure and formation energy", "method": {"name": "r²SCAN+U (U = 1.7 eV on Mn)", "program": "dft", "known_error": "On oxides and halides with a U in our tests, it missed measured formation enthalpies by 0.03 eV per atom and volumes by 1% on average. Its competing phases and elements may have used one too. Put on one zero, their energies agreed within 0.13 meV per atom in nine of ten, but about one magnetic run in fifty ended in another state."}, "notes": ["A learned potential took the relaxation's first steps, and DFT finished it. No distortion of lower symmetry was looked for, except any that an order of spins or orbitals brings, so the crystal may be unstable against one.", "The values with spin–orbit coupling rest on a further run, with no atom moved and the spins started along c. All the others leave it out.", "The hull is built from a list of measured and predicted phases of these elements, in the same method. Most of those were relaxed by a learned potential and then loosely by DFT, which in a few left the potential's cell as it was.", "The energies of the metals with a U, and of O₂, F₂ and Cl₂, each have a shift that is fitted to measured formation enthalpies.", "A label such as Ca1 counts that element's sites, in the structure's order.", "The formation energy is relative to fcc Ca, Mn's fitted energy, rhombohedral Sb and O₂'s fitted energy.", "The relaxed crystal is itself among the listed phases, one from the Materials Project.", "In our tests on oxides, the gap in r²SCAN with a U missed measured ones by 0.5 eV on average, and was about as often too wide as too narrow.", "r²SCAN+U can choose the wrong magnetic order, or give one to a crystal that really has none.", "With a U, an order of the d orbitals can distort a crystal far more than it really does."], "caution": "Some of these results are doubtful; see the notes after them.", "structure": {"cell": {"a": 5.502, "b": 5.645, "c": 7.571, "alpha": 89.55, "beta": 89.61, "gamma": 85.87}, "sites": [["Ca", "2i", 0.0019, 0.5518, 0.2499], ["Ca", "2i", 0.484, 0.0515, 0.2489], ["Mn", "1a", 0, 0, 0], ["Mn", "1h", 0.5, 0.5, 0.5], ["Sb", "1b", 0, 0, 0.5], ["Sb", "1e", 0.5, 0.5, 0], ["O", "2i", 0.0932, 0.0289, 0.7539], ["O", "2i", 0.1835, 0.2775, 0.451], ["O", "2i", 0.2188, 0.3148, 0.0437], ["O", "2i", 0.2967, 0.8024, 0.0467], ["O", "2i", 0.3032, 0.7926, 0.4496], ["O", "2i", 0.4086, 0.5342, 0.7453]], "relaxed_in": "r²SCAN+U (U = 1.7 eV on Mn)", "before_relaxation": {"source": "a calculated one from the Alexandria database", "space_group": "P2_1/c", "cell": {"a": 5.536, "b": 5.728, "c": 9.391, "beta": 125.42}, "sites": [["Ca", "4e", 0.2627, 0.0549, 0.7516], ["Mn", "2a", 0, 0, 0], ["Sb", "2d", 0.5, 0, 0.5], ["O", "4e", 0.1494, 0.0314, 0.2444], ["O", "4e", 0.2591, 0.6916, 0.0497], ["O", "4e", 0.3521, 0.2062, 0.0469]]}}, "values": {"formation_energy_eV_per_atom": -2.542, "energy_above_hull_meV_per_atom": 1, "band_gap_eV": 1.12, "gap_is_direct": false, "least_direct_gap_eV": 1.25, "density_g_per_cm3": 5.0, "volume_Å3_per_atom": 11.73, "magnetic_order": "ferromagnetic", "kind_of_order_is_decided_in_this_method": false, "net_moment_μB_per_formula_unit": 4.0, "formation_energy_with_spin_orbit_eV_per_atom": -2.538, "band_gap_with_spin_orbit_eV": 1.12, "dimensions_of_bonding": 3, "is_polar": false, "nearest_neighbours_Å": {"Mn–O": 1.93, "Sb–O": 1.95, "Ca–O": 2.33}, "neighbours": {"Ca1 and Ca2": "8 O at 2.33 to 2.75 Å [more O from 3.24 Å]", "Mn1 and Mn2": "6 O (4 at 1.93 to 1.95 and 2 at 2.24 to 2.25 Å) [MnO₆ octahedron, uneven bonds, angles 86 to 94°]", "Sb1 and Sb2": "6 O at 1.95 to 2.00 Å [SbO₆ octahedron]", "O1 and O6": "1 Mn at 1.93 to 1.94 Å, 1 Sb at 2.00 Å (Mn–O–Sb 148 to 149°) and 2 Ca at 2.34 to 2.45 Å", "O2 and O3": "1 Sb at 1.95 to 1.96 Å, 1 Mn at 2.24 to 2.25 Å and 3 Ca at 2.33 to 2.64 Å", "O4 and O5": "1 Mn at 1.94 to 1.95 Å, 1 Sb at 2.00 Å (Mn–O–Sb 148°) and 3 Ca (1 at 2.36 to 2.38 and 2 at 2.69 to 2.75 Å)"}, "shortest_distances_of_other_pairs_Å": {"Ca–Mn": 3.15, "Ca–Sb": 3.15, "Ca–Ca": 3.73, "Mn–Sb": 3.79}, "lowest_mixture_of_other_formulas": [{"formula": "Ca2Sb2O7", "space_group": "Imma", "share_of_atoms": 0.55, "formation_energy_eV_per_atom": -2.454, "structure_is_from": "the Materials Project"}, {"formula": "CaMn2O4", "space_group": "Pbcm", "share_of_atoms": 0.35, "formation_energy_eV_per_atom": -2.469}, {"formula": "CaO", "space_group": "Fm-3m", "share_of_atoms": 0.1, "formation_energy_eV_per_atom": -3.293, "structure_is_from": "the Materials Project"}], "energy_above_that_mixture_meV_per_atom": 1}, "notes_on_the_results": {"notes": ["The crystal's relaxation began in space group P2_1/c with 20 atoms in the primitive cell, and didn't keep that symmetry.", "Through its 8 O, each Ca shares faces with 1 Mn and 1 Sb, edges with 4 Ca, 2 Mn and 2 Sb, and corners with 6 Ca, 1 Mn and 1 Sb. Through its 6 O, each Mn shares faces with 2 Ca, edges with 4 Ca, and corners with 2 Ca and 6 Sb. Through its 6 O, each Sb shares faces with 2 Ca, edges with 4 Ca, and corners with 2 Ca and 6 Mn.", "Another structure of this formula, one from the Materials Project in space group P2_1/c, lies 8 meV per atom above the crystal.", "Another structure of this formula, one from the Materials Project in space group P2_1/m, lies 13 meV per atom above the crystal.", "The magnetic order is undecided, since an order that lay near or below parallel spins in rougher runs has no final run on this structure.", "The gap depends on the magnetic order: on the k-points of the final runs in r²SCAN+U, an order with opposed spins at +1.0 meV per Mn has a gap about 0.5 eV wider than the given order's.", "Occupations of the d shells' natural orbitals, out of 1 for each spin, with U = 1.7 eV on Mn: Mn1, majority 1.00 × 2, 0.99, 0.97, 0.45 and minority 0.24, 0.13, 0.10, 0.07 × 2; Mn2, majority 1.00 × 2, 0.99, 0.97, 0.45 and minority 0.24, 0.13, 0.09, 0.07 × 2.", "The electrons with a U may settle in several states, and this is the lowest that a search found in this cell. The orbitals with a U have less symmetry than the starting structure, and the atoms were free to follow.", "The band gap is indirect, from Γ to a point near k = (0.24, 0.22, 0.02). Both edges of the gap belong to the majority spin. The least direct gap within one spin lies at Γ. Here k is in the reciprocal axes of the conventional cell."]}, "run_times": {"relaxation_and_ground_state": ["The learned potential PET-OMat, first guess at the structure, which DFT may not use (20 atoms): 10 s on 4 vCPUs (Intel Xeon).", "r²SCAN+U single point, 2 runs (20 atoms, 36 k-points, spin-polarised): 23 to 24 s each on 4 vCPUs (AMD EPYC).", "r²SCAN+U single point, 43 runs (spin-polarised): from 8 s (20 atoms, 36 k-points, light settings) to 82 s (40 atoms, 96 k-points) on 16 vCPUs (AMD EPYC), summing to 17 min.", "r²SCAN+U search for the lowest filling of the orbitals, 2 runs (20 atoms, 12 k-points, spin-polarised, light settings): 11 to 24 s each on 4 vCPUs (AMD EPYC).", "r²SCAN+U search for the lowest filling of the orbitals (40 atoms, 8 k-points, spin-polarised, light settings): 18 s on 16 vCPUs (AMD EPYC).", "r²SCAN+U relaxation, 3 runs (spin-polarised): from 20 s (20 atoms, 36 k-points, 5 steps) to 50 s (40 atoms, 24 k-points, 11 steps) on 16 vCPUs (AMD EPYC), summing to 91 s.", "r²SCAN+U single point with band energies, 3 runs (20 atoms, spin-polarised): from 12 s (32 k-points, bands at 17 k-points) to 50 s (168 k-points, bands at 156 k-points) on 16 vCPUs (AMD EPYC), summing to 86 s.", "r²SCAN+U+SOC single point with band energies (20 atoms, 32 k-points, bands at 17 k-points): 98 s on 16 vCPUs (AMD EPYC).", "Together these used 6.0 vCPU-hours."]}}